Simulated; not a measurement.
{"formula": "TiPdBi", "space_group": "I4/mmm", "property": "magnetic moments under pressure", "method": {"name": "r²SCAN, from cells of slightly less and more volume with the shape and atoms relaxed, at 0 K", "program": "dft", "known_error": "In our tests of r²SCAN on three strongly magnetic metals, the net moment's fall with pressure was within 12% of the measured one in two of them, but three times too small in YFe₂, and in 29 crystals whose d ln m/d ln V was 1 or more, another meta-GGA found no magnetic order in half, and typically differed by a factor of two in the rest."}, "notes": ["The values leave out spin–orbit coupling.", "The remaining notes are on the crystal's structure and ground state.", "r²SCAN can give a metal moments that are too large, or that the real one lacks, and can choose the wrong order."], "values": {"log_moment_slope_with_log_volume": -0.09, "hydrostatic_bulk_modulus_GPa": 89.6}, "structure": {"cell": {"a": 4.149, "c": 14.116}, "sites": [["Ti", "4c", 0, 0.5, 0], ["Pd", "4e", 0, 0, 0.1293], ["Bi", "4e", 0, 0, 0.3416]], "relaxed_in": "r²SCAN", "starting_structure": "a calculated one from the Alexandria database"}, "ground_state": {"method": "r²SCAN", "program": "dft", "energy_above_hull_meV_per_atom": 5, "magnetic_order": "ferromagnetic"}, "notes_on_the_results": {"notes": ["With 2% less and more volume (steps of 0.02 in ln V), and the shape and atoms relaxed, in the same magnetic order, the pressure changes by +1.92 and −1.67 GPa, which is a bulk modulus of 89.6 GPa. Each 1% of volume changes a by 0.31% and c by 0.37%.", "The integral of the spin density's size, which is 0.39 μB per atom, changes by +0.15% when squeezed and by −0.21% when stretched, so d ln m/d ln V is −0.09. The net moment changes by +0.008 and −0.009 μB per formula unit."]}, "run_times": {"this_property": ["r²SCAN relaxation in a fixed cell, 7 runs (6 atoms, 800 k-points, spin-polarised): from 11 s (2 steps) to 26 s (4 steps) on 16 vCPUs (Intel Xeon), summing to 2.1 min."]}}